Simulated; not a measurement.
{"material": "amorphous SiO₂/largely crystalline HfO₂ with an oxide layer of 50% Dy and 50% Zr, at 10.9×10¹⁴ cations/cm²", "family": "thinner and thicker dipole layers between amorphous silica and largely crystalline hafnia", "design": {"dopant": "Dy", "codopant": "Zr", "share": 50, "cations": 12}, "added_cations_1e14_per_cm2": {"Dy": 5.44, "Zr": 5.44}, "method": "Learned potentials made this structure. NEP89 quenched the two films, and PET-MAD relaxed them, and then, with every mass set to 25 u, melted the middle of the stack at 5000 K, held it at 3200 K for 4.5 ps, cooled it to 1400 K in 9 ps and then to 100 K, and relaxed it. r²SCAN in our DFT code at 500 eV (PAW, Γ point, dipole correction) then relaxed it for up to 12 steps, towards 0.12 eV/Å. Atoms tagged 0 stayed where the potentials put them, and those tagged 2 moved as one body. The undoped stacks' and crystalline oxides' values were calculated beforehand in our DFT code, with the same PAW files. A threshold shift is the vacuum step of a blank, which is the same stack with a layer of HfO₂, less this stack's. The learned potential is poor for open 4f shells, so it melted Y in place of Dy, and only the DFT relaxation tells the two apart. There Dy is trivalent, with its 4f electrons held in the core, so their levels are left out of the gap. The blank's layer has as many cations as this one. What HSE06 adds to the blank is taken from a blank with eight. No cell was tested for whether bonds still join the silica to the hafnia.", "check_against_measurements": "At this dose the method failed its check. With La, Al and Y, mean shifts from the blank were 0.37 V off, where predicting no shift gives 0.29, though the three came out in the measured order. From the stack with no layer, which wasn't the check's zero, they were 0.20 V off. The measured values were interpolated or scaled from other doses, and the other elements and quantities are unchecked at this one. Measured with Dy alone, in other stacks: about −0.25 V from a 1 nm cap, of which an unknown share reached the interface (Van Elshocht et al., Journal of Vacuum Science and Technology B 27, 209, 2009). No measured shift was compared for Zr.", "limits": "There is no silicon channel, gate metal or fixed charge, and the layer was put at the interface by hand. The potentials have no explicit long-range electrostatics. PET-MAD's energies favour large dipoles more than r²SCAN's do, so it probably exaggerates differences between layers. The slab's free faces can set its gap. The melt's height is fixed by an assumed volume for each oxide, which the added thickness mostly repeats.", "note": "This is one small glass. Its step scatters from glass to glass by 0.6 to 1.2 V, depending on the layer, so only the mean of many is a prediction. A state's shares are as our DFT code divides it among the atoms, and another division would give other shares.", "caution": "Some of these results are doubtful; see the notes after them.", "zero_of_the_shifts": "The blank only adds HfO₂ to HfO₂, which should shift nothing, yet its vacuum step lies 0.41 ± 0.05 V from that of the stack with no layer, for an unknown cause. So the zero of these shifts is unsure by about that much, and those from the blank were mostly more negative than the measured ones. This layer's mean shift is negative from the blank and positive from the stack with no layer, so the calculation doesn't show which way it moves a threshold.", "threshold_shift_of_all_cells_V": {"mean": -0.297, "standard_error": 0.068, "cells": 128, "mean_from_the_stack_with_no_layer": 0.113}, "r2SCAN": {"vacuum_step_hafnia_less_silica_eV": -2.185, "slab_gap_eV": 4.049, "highest_filled_state_shares": {"Si": 0.03, "O": 0.95, "Hf": 0.0, "Dy": 0.01, "Zr": 0.0}, "lowest_empty_state_shares": {"Si": 0.0, "O": 0.39, "Hf": 0.61, "Dy": 0.0, "Zr": 0.0}, "threshold_shift_V": 0.58, "largest_force_left_eV_per_angstrom": 0.113, "dopants": {"Dy": {"effective_coordination_number": 5.72, "oxygen_bond_angstrom": 2.279, "share_of_its_oxygens_on_Si": 0.23, "share_of_its_oxygens_on_Hf": 0.5}, "Zr": {"effective_coordination_number": 4.82, "oxygen_bond_angstrom": 2.048, "share_of_its_oxygens_on_Si": 0.5, "share_of_its_oxygens_on_Hf": 0.09}}, "Si_O_Si_bridges": 41, "oxygens_on_one_Si": 14, "O_O_bonds": 0}, "structure_from_the_learned_potentials": {"cell_angstrom": [10.5, 10.5, 30.0], "elements": "Si Si Si O Si O Si O O O O Si Si Si Si O O Si O Si Si O O Si O Si O O Si O O Si O Si O Si Si O Si Si Si O O O O O O O O Si O O O O Si O O O O O O O O O O O O O O O O O O Hf Hf O O O O O O O O O Hf O O O O O O O O Hf O O O Hf O Hf O O Hf O Hf Hf Hf O O O Hf O O Hf Hf O O Hf O O Hf Hf O O O Hf Hf O O Hf Hf O Hf O O O O Hf Hf O O Hf O O O O Dy O O O Dy O O O O Dy O O Zr O O O Zr O Zr O Zr Dy O O O O Dy Zr O Dy Zr", "tags": "101111000111011101011101101001101000010001110000010101001001000001010111211112112111222122212111221211221122222222112222112121111211212112121221111111111111111111111111111111111", "positions_angstrom": [[3.672, 6.098, 11.011], [4.583, 10.281, 6.002], [4.384, 7.621, 15.05], [2.377, 8.797, 11.124], [8.28, 9.096, 12.489], [8.207, 3.786, 9.994], [7.96, 3.932, 8.388], [3.571, 0.845, 5.244], [2.392, 4.998, 7.506], [1.226, 8.177, 16.671], [5.952, 7.084, 9.491], [5.777, 7.996, 10.822], [2.43, 1.911, 5.761], [3.46, 9.969, 10.899], [4.142, 3.172, 10.24], [3.099, 0.55, 9.745], [4.439, 0.126, 7.605], [1.235, 3.168, 11.17], [9.932, 1.533, 7.261], [9.055, 4.818, 10.913], [9.4, 1.144, 11.186], [4.947, 9.385, 10.599], [4.771, 2.489, 8.783], [2.663, 9.985, 13.807], [4.448, 4.736, 10.591], [3.667, 1.329, 8.407], [3.068, 6.62, 9.61], [2.744, 3.464, 5.333], [8.448, 7.494, 6.559], [7.201, 8.378, 11.493], [3.346, 0.143, 12.434], [3.612, 7.319, 6.289], [2.404, 6.088, 12.094], [7.721, 10.218, 5.821], [0.664, 5.128, 5.64], [2.115, 6.365, 8.338], [6.062, 6.389, 8.028], [8.63, 5.076, 12.445], [2.249, 4.91, 5.882], [8.604, 1.15, 8.114], [9.87, 1.815, 5.657], [2.459, 3.175, 10.095], [1.963, 3.427, 12.622], [10.398, 8.116, 10.403], [9.361, 3.34, 5.319], [0.924, 1.578, 5.192], [7.606, 2.42, 7.929], [9.434, 7.773, 7.837], [8.337, 8.736, 5.519], [9.894, 7.129, 9.247], [4.711, 6.505, 7.168], [4.635, 2.345, 11.492], [7.852, 10.403, 7.433], [7.485, 9.968, 13.611], [9.651, 4.77, 6.063], [9.295, 4.494, 7.636], [0.633, 6.192, 8.857], [6.132, 10.405, 5.476], [3.072, 6.178, 5.233], [8.839, 6.171, 10.017], [4.128, 8.732, 5.703], [7.008, 7.414, 7.253], [8.808, 6.131, 5.729], [6.715, 4.896, 8.017], [2.352, 7.602, 7.299], [8.446, 2.037, 12.14], [8.712, 0.802, 5.077], [5.697, 2.027, 14.272], [2.51, 1.845, 7.388], [8.951, 0.936, 9.652], [4.777, 7.06, 11.718], [0.132, 4.348, 10.945], [8.709, 1.697, 24.849], [3.263, 6.947, 20.819], [8.61, 10.348, 20.815], [1.42, 3.375, 19.331], [4.223, 3.314, 19.126], [8.678, 3.448, 22.895], [4.576, 10.335, 19.194], [7.124, 0.367, 19.651], [1.024, 8.683, 24.923], [4.608, 8.659, 21.225], [7.048, 6.81, 19.171], [1.823, 10.232, 19.117], [4.833, 5.185, 23.379], [8.712, 8.69, 24.859], [8.676, 10.437, 22.903], [1.845, 5.23, 17.476], [5.953, 3.439, 23.083], [3.463, 1.69, 24.861], [8.681, 6.948, 22.893], [4.576, 1.675, 21.198], [0.708, 6.942, 23.094], [3.001, 3.346, 20.802], [6.439, 1.706, 17.445], [9.924, 5.218, 21.231], [3.464, 8.681, 24.849], [7.422, 6.939, 24.475], [9.629, 1.898, 17.723], [10.089, 5.194, 23.38], [7.358, 8.658, 20.856], [4.467, 7.868, 16.694], [7.417, 3.443, 24.475], [3.429, 6.919, 22.901], [8.46, 6.917, 20.72], [3.215, 10.38, 20.751], [10.089, 8.688, 23.392], [3.423, 10.442, 22.904], [3.424, 3.43, 22.895], [3.462, 5.176, 24.855], [10.089, 1.691, 23.387], [1.022, 1.692, 24.917], [1.019, 5.191, 24.913], [7.42, 10.441, 24.483], [5.93, 8.665, 19.379], [8.939, 7.24, 15.668], [0.701, 3.441, 23.097], [2.173, 10.437, 24.492], [6.273, 8.686, 24.907], [0.702, 10.438, 23.109], [8.61, 3.654, 20.725], [5.866, 5.17, 19.581], [6.268, 5.19, 24.904], [0.176, 4.126, 14.753], [8.709, 5.198, 24.846], [0.623, 5.29, 19.335], [5.616, 1.642, 19.258], [6.926, 8.918, 17.648], [7.339, 5.244, 21.08], [2.172, 6.933, 24.486], [0.631, 8.67, 19.653], [2.051, 8.667, 21.124], [4.832, 1.69, 23.385], [9.868, 8.699, 21.278], [6.27, 1.696, 24.908], [9.518, 1.747, 21.02], [9.317, 4.298, 18.93], [4.84, 8.685, 23.382], [0.711, 1.468, 18.97], [5.948, 10.44, 23.098], [9.741, 10.164, 19.12], [2.173, 3.437, 24.484], [5.954, 6.935, 23.084], [4.546, 5.151, 21.21], [0.422, 1.753, 11.215], [2.271, 0.823, 14.609], [3.045, 3.464, 17.216], [9.341, 10.146, 11.802], [3.807, 8.989, 14.366], [2.06, 5.232, 20.839], [7.833, 3.446, 17.224], [3.092, 3.713, 15.06], [1.283, 9.148, 13.581], [3.133, 6.509, 15.098], [0.595, 6.58, 13.958], [6.881, 6.802, 16.591], [2.001, 1.553, 20.853], [9.342, 8.015, 13.107], [9.208, 5.561, 14.31], [7.935, 4.896, 15.628], [4.523, 6.94, 19.207], [6.9, 3.217, 19.696], [10.405, 8.445, 15.162], [6.062, 4.894, 17.604], [0.939, 7.78, 12.042], [8.465, 1.957, 15.409], [7.432, 1.466, 13.799], [3.778, 2.21, 13.446], [9.885, 7.028, 19.262], [1.714, 1.81, 17.244], [5.833, 7.106, 14.688], [9.86, 10.212, 15.811], [8.167, 0.187, 17.3], [1.935, 4.995, 14.024], [1.907, 7.125, 19.168], [0.259, 1.774, 15.603], [2.699, 7.067, 17.242]]}, "structure_after_r2SCAN": {"cell_angstrom": [10.5, 10.5, 30.0], "elements": "Si Si Si O Si O Si O O O O Si Si Si Si O O Si O Si Si O O Si O Si O O Si O O Si O Si O Si Si O Si Si Si O O O O O O O O Si O O O O Si O O O O O O O O O O O O O O O O O O Hf Hf O O O O O O O O O Hf O O O O O O O O Hf O O O Hf O Hf O O Hf O Hf Hf Hf O O O Hf O O Hf Hf O O Hf O O Hf Hf O O O Hf Hf O O Hf Hf O Hf O O O O Hf Hf O O Hf O O O O Dy O O O Dy O O O O Dy O O Zr O O O Zr O Zr O Zr Dy O O O O Dy Zr O Dy Zr", "tags": "101111000111011101011101101001101000010001110000010101001001000001010111211112112111222122212111221211221122222222112222112121111211212112121221111111111111111111111111111111111", "positions_angstrom": [[3.74, 6.101, 10.966], [4.583, 10.281, 6.002], [4.586, 7.599, 14.856], [2.45, 8.753, 11.054], [8.37, 9.063, 12.488], [8.224, 3.782, 9.986], [7.96, 3.932, 8.388], [3.571, 0.845, 5.244], [2.392, 4.998, 7.506], [1.447, 8.179, 16.654], [5.992, 7.068, 9.497], [5.844, 7.998, 10.809], [2.43, 1.911, 5.761], [3.518, 9.937, 10.831], [4.185, 3.182, 10.215], [3.104, 0.534, 9.725], [4.439, 0.126, 7.605], [1.276, 3.148, 11.13], [9.932, 1.533, 7.261], [9.1, 4.808, 10.875], [9.454, 1.119, 11.153], [5.017, 9.382, 10.546], [4.771, 2.489, 8.783], [2.793, 9.948, 13.719], [4.516, 4.74, 10.561], [3.667, 1.329, 8.407], [3.111, 6.608, 9.577], [2.744, 3.464, 5.333], [8.448, 7.494, 6.559], [7.27, 8.382, 11.48], [3.418, 0.128, 12.344], [3.612, 7.319, 6.289], [2.471, 6.054, 12.038], [7.721, 10.218, 5.821], [0.664, 5.128, 5.64], [2.115, 6.365, 8.338], [6.062, 6.389, 8.028], [8.688, 5.049, 12.408], [2.249, 4.91, 5.882], [8.604, 1.15, 8.114], [9.87, 1.815, 5.657], [2.507, 3.18, 10.069], [2.012, 3.381, 12.58], [10.419, 8.145, 10.387], [9.361, 3.34, 5.319], [0.924, 1.578, 5.192], [7.606, 2.42, 7.929], [9.434, 7.773, 7.837], [8.337, 8.736, 5.519], [9.904, 7.148, 9.244], [4.711, 6.505, 7.168], [4.72, 2.35, 11.444], [7.852, 10.403, 7.433], [7.578, 9.917, 13.63], [9.651, 4.77, 6.063], [9.295, 4.494, 7.636], [0.647, 6.203, 8.885], [6.132, 10.405, 5.476], [3.072, 6.178, 5.233], [8.867, 6.175, 10.013], [4.128, 8.732, 5.703], [7.008, 7.414, 7.253], [8.808, 6.131, 5.729], [6.715, 4.896, 8.017], [2.352, 7.602, 7.299], [8.498, 2.029, 12.085], [8.712, 0.802, 5.077], [5.79, 2.016, 14.241], [2.51, 1.845, 7.388], [8.965, 0.896, 9.641], [4.822, 7.076, 11.7], [0.176, 4.328, 10.897], [8.973, 1.653, 24.611], [3.497, 6.904, 20.594], [8.865, 10.291, 20.574], [1.673, 3.334, 19.111], [4.465, 3.273, 18.93], [8.942, 3.404, 22.656], [4.797, 10.296, 18.976], [7.349, 0.328, 19.46], [1.288, 8.639, 24.684], [4.86, 8.612, 20.999], [7.257, 6.77, 18.977], [2.042, 10.221, 18.915], [5.097, 5.142, 23.141], [8.976, 8.646, 24.62], [8.94, 10.393, 22.664], [2.065, 5.195, 17.266], [6.217, 3.395, 22.844], [3.727, 1.646, 24.623], [8.945, 6.904, 22.655], [4.823, 1.631, 20.984], [0.972, 6.898, 22.855], [3.239, 3.302, 20.59], [6.634, 1.647, 17.242], [10.179, 5.168, 20.997], [3.728, 8.637, 24.611], [7.686, 6.895, 24.237], [9.822, 1.863, 17.553], [10.353, 5.15, 23.142], [7.623, 8.613, 20.633], [4.706, 7.856, 16.498], [7.681, 3.399, 24.237], [3.693, 6.875, 22.663], [8.707, 6.868, 20.484], [3.441, 10.343, 20.525], [10.353, 8.645, 23.154], [3.687, 10.398, 22.666], [3.688, 3.386, 22.657], [3.726, 5.133, 24.617], [10.353, 1.647, 23.149], [1.286, 1.648, 24.679], [1.283, 5.147, 24.675], [7.684, 10.397, 24.245], [6.166, 8.636, 19.183], [9.129, 7.194, 15.632], [0.965, 3.397, 22.858], [2.437, 10.393, 24.254], [6.537, 8.643, 24.668], [0.966, 10.394, 22.871], [8.864, 3.607, 20.484], [6.104, 5.115, 19.378], [6.532, 5.146, 24.666], [0.298, 4.109, 14.68], [8.973, 5.154, 24.608], [0.871, 5.247, 19.116], [5.844, 1.597, 19.043], [7.125, 8.88, 17.463], [7.6, 5.186, 20.854], [2.436, 6.889, 24.248], [0.877, 8.623, 19.377], [2.298, 8.628, 20.877], [5.096, 1.647, 23.147], [10.136, 8.656, 21.032], [6.534, 1.652, 24.67], [9.793, 1.697, 20.766], [9.558, 4.259, 18.703], [5.104, 8.641, 23.144], [0.907, 1.436, 18.786], [6.212, 10.396, 22.86], [9.95, 10.097, 18.868], [2.437, 3.393, 24.246], [6.218, 6.891, 22.846], [4.794, 5.118, 20.99], [0.474, 1.728, 11.163], [2.407, 0.776, 14.534], [3.238, 3.402, 17.055], [9.413, 10.138, 11.811], [3.982, 8.974, 14.219], [2.307, 5.18, 20.63], [8.03, 3.393, 17.045], [3.259, 3.71, 14.927], [1.421, 9.093, 13.524], [3.32, 6.505, 14.951], [0.734, 6.569, 13.908], [7.038, 6.773, 16.424], [2.241, 1.52, 20.661], [9.447, 7.981, 13.075], [9.342, 5.544, 14.22], [8.052, 4.873, 15.49], [4.727, 6.9, 18.96], [7.158, 3.162, 19.464], [10.605, 8.386, 15.133], [6.241, 4.851, 17.417], [1.015, 7.752, 11.974], [8.618, 1.914, 15.287], [7.507, 1.427, 13.729], [3.886, 2.179, 13.378], [10.112, 6.977, 19.023], [1.89, 1.774, 17.064], [6.03, 7.075, 14.488], [10.049, 10.182, 15.659], [8.361, 0.15, 17.099], [2.054, 4.969, 13.94], [2.132, 7.047, 18.986], [0.412, 1.755, 15.445], [2.967, 7.027, 17.086]]}, "notes_on_the_results": {"known_limit": "Where our DFT code holds a lanthanide's 4f shell in the core, it uses pslibrary's PAW files with an added f projector. That projector was set by agreement with VASP, so a repeat in VASP isn't wholly independent. "}, "run_times": ["melt and quench of 2 cells with the learned potential PET-MAD, 64 runs (177 atoms): 2,281 to 5,021 s each on 4 vCPUs (AMD EPYC, Intel Xeon).", "r²SCAN relaxation in our DFT code, 128 runs (177 atoms): 111 to 1,542 s each on 16 vCPUs (AMD EPYC, Intel Xeon).", "HSE06 single point in our DFT code, 4 runs (177 atoms): 526 to 774 s each on 16 vCPUs (AMD EPYC)."]}